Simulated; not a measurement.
{"material": "amorphous Ga₀.₉Ca₀.₁O₁.₄₅ on GaN", "family": "amorphous insulators on GaN and silicon carbide", "design": {"channel": "GaN", "host": "Ga", "guest": "Ca", "share": 0.1, "nitrogen": 0}, "what": "one periodic stack of amorphous Ga₀.₉Ca₀.₁O₁.₄₅ and GaN(0001), with two interfaces", "formula": "Ca5Ga166H18N120O83", "method": "Quenched from the melt with the learned potential PET-MAD, and partly relaxed in r²SCAN with the channel's inner planes held. The barriers use this stack's line-up, HSE06 edges for the channel, and dielectric-dependent PBE0 edges for the vibrating glass. The channel is two mirrored halves, whose backs are capped with hydrogen and face each other across a gap.", "check_against_measurements": {"summary": "Barriers for holes were compared with 18 photoemission values from three groups, mostly of simple oxides on GaN. A change of insulator within one group's values was 0.63 eV off, against 1.03 eV for predicting no change, but among the metal oxides alone it was hardly better than predicting no change. Barriers for electrons failed the same check (1.6 eV off, no better than no change), and oxynitrides, the interface's own dipole and the other properties are unchecked.", "properties": {"barrier for holes": {"bar": "missed, with an error in a change of 0.63 eV, where 0.5 was allowed and predicting no change gives 1.03", "least_change_taken_as_resolved": "0.65 eV"}}, "failed": {"barrier for electrons": "an error in a change of 1.63 eV, against a bar of 0.50 and 1.60 for predicting no change"}}, "known_limit": "Against 12 measured cases on GaN and SiC, ten of this method's conduction edges were within about 0.8 eV, as often high as low. MgO's was about 3 eV too low, and that of an oxide of Al and Ti 1.5 eV too high. So a change in the barrier for electrons between insulators was no better than predicting none.", "caveats": ["By our own rule, a cell is partly crystallised if its cations' strongest Bragg peak is over half a perfect crystal's. Glassy ones have 0.15 to 0.4 of it, and some lie between.", "The hybrid's gaps of these glasses can miss those of real films by about 2 eV either way. Silica's is 9.9 eV against a measured 8.9 (Afanas'ev and Stesmans, 2000), and MgO's barriers on GaN are 2.3 eV for holes and 0.1 for electrons, against a measured 1.2 and 2.8 (Supardan and colleagues, 2019)."], "against_photoemission": "This very pair wasn't compared. In the check's Ga₂O₃ on GaN, the insulator's conduction edge over the channel's valence edge is 0.38 eV below one group's measured value, and the barrier for holes is within 0.1 eV of one group's measured value. This design may miss by another amount.", "quench_ps": 13.8, "partly_crystallised": false, "strongest_bragg_peak_of_the_cations": 0.299, "barriers_ev": {"electrons": 0.072, "holes": 1.636}, "r2scan_gap_at_one_k_point_ev": 2.395, "largest_force_left_ev_angstrom": 0.204, "structure_from_learned_potential": {"lattice_angstrom": [[9.567, 5.524, 0.0], [-9.567, 5.524, 0.0], [0.0, 0.0, 47.054]], "sites_fractional": [["Ga", 0.9952, 0.4983, 0.5958], ["Ga", 0.1683, 0.8368, 0.5999], ["Ga", 0.0045, 0.0032, 0.5953], ["Ga", 0.1683, 0.3384, 0.5962], ["Ga", 0.333, 0.6698, 0.5969], ["Ga", 0.3389, 0.1734, 0.5971], ["Ga", 0.5011, 0.5031, 0.5956], ["Ga", 0.6687, 0.8379, 0.593], ["Ga", 0.5027, 0.0047, 0.5969], ["Ga", 0.6674, 0.3332, 0.5969], ["Ga", 0.8305, 0.6676, 0.5953], ["Ga", 0.8398, 0.1685, 0.5969], ["N", 0.1645, 0.6688, 0.5844], ["N", 0.3343, 0.0029, 0.5838], ["N", 0.1713, 0.1717, 0.583], ["N", 0.335, 0.505, 0.5823], ["N", 0.4987, 0.8365, 0.5823], ["N", 0.5033, 0.3362, 0.5826], ["N", 0.6656, 0.6694, 0.5814], ["N", 0.8386, 0.0035, 0.5817], ["N", 0.6719, 0.169, 0.5834], ["N", 0.8305, 0.5001, 0.5821], ["N", 0.0019, 0.8339, 0.5833], ["N", 0.0007, 0.3351, 0.582], ["Ga", 0.1664, 0.6675, 0.5421], ["Ga", 0.333, 0.0, 0.542], ["Ga", 0.1678, 0.1678, 0.5414], ["Ga", 0.3335, 0.5009, 0.5412], ["Ga", 0.4991, 0.8336, 0.5411], ["Ga", 0.5005, 0.3334, 0.5413], ["Ga", 0.6664, 0.6665, 0.5405], ["Ga", 0.8346, 0.0012, 0.5406], ["Ga", 0.6676, 0.167, 0.5416], ["Ga", 0.8327, 0.4995, 0.5411], ["Ga", 0.0008, 0.8332, 0.5417], ["Ga", 1.0, 0.3334, 0.5411], ["N", 0.0, 0.5, 0.5275], ["N", 0.1667, 0.8333, 0.5275], ["N", 0.0, 0.0, 0.5275], ["N", 0.1667, 0.3333, 0.5275], ["N", 0.3333, 0.6667, 0.5275], ["N", 0.3333, 0.1667, 0.5275], ["N", 0.5, 0.5, 0.5275], ["N", 0.6667, 0.8333, 0.5275], ["N", 0.5, 0.0, 0.5275], ["N", 0.6667, 0.3333, 0.5275], ["N", 0.8333, 0.6667, 0.5275], ["N", 0.8333, 0.1667, 0.5275], ["Ga", 0.0, 0.5, 0.4859], ["Ga", 0.1667, 0.8333, 0.4859], ["Ga", 0.0, 0.0, 0.4859], ["Ga", 0.1667, 0.3333, 0.4859], ["Ga", 0.3333, 0.6667, 0.4859], ["Ga", 0.3333, 0.1667, 0.4859], ["Ga", 0.5, 0.5, 0.4859], ["Ga", 0.6667, 0.8333, 0.4859], ["Ga", 0.5, 0.0, 0.4859], ["Ga", 0.6667, 0.3333, 0.4859], ["Ga", 0.8333, 0.6667, 0.4859], ["Ga", 0.8333, 0.1667, 0.4859], ["N", 0.1667, 0.6667, 0.4723], ["N", 0.3333, 1.0, 0.4723], ["N", 0.1667, 0.1667, 0.4723], ["N", 0.3333, 0.5, 0.4723], ["N", 0.5, 0.8333, 0.4723], ["N", 0.5, 0.3333, 0.4723], ["N", 0.6667, 0.6667, 0.4723], ["N", 0.8333, 1.0, 0.4723], ["N", 0.6667, 0.1667, 0.4723], ["N", 0.8333, 0.5, 0.4723], ["N", 0.0, 0.8333, 0.4723], ["N", 1.0, 0.3333, 0.4723], ["Ga", 0.1667, 0.6667, 0.4307], ["Ga", 0.3333, 1.0, 0.4307], ["Ga", 0.1667, 0.1667, 0.4307], ["Ga", 0.3333, 0.5, 0.4307], ["Ga", 0.5, 0.8333, 0.4307], ["Ga", 0.5, 0.3333, 0.4307], ["Ga", 0.6667, 0.6667, 0.4307], ["Ga", 0.8333, 1.0, 0.4307], ["Ga", 0.6667, 0.1667, 0.4307], ["Ga", 0.8333, 0.5, 0.4307], ["Ga", 0.0, 0.8333, 0.4307], ["Ga", 1.0, 0.3333, 0.4307], ["N", 0.0, 0.5, 0.4171], ["N", 0.1667, 0.8333, 0.4171], ["N", 0.0, 0.0, 0.4171], ["N", 0.1667, 0.3333, 0.4171], ["N", 0.3333, 0.6667, 0.4171], ["N", 0.3333, 0.1667, 0.4171], ["N", 0.5, 0.5, 0.4171], ["N", 0.6667, 0.8333, 0.4171], ["N", 0.5, 0.0, 0.4171], ["N", 0.6667, 0.3333, 0.4171], ["N", 0.8333, 0.6667, 0.4171], ["N", 0.8333, 0.1667, 0.4171], ["Ga", 0.0, 0.5, 0.3755], ["Ga", 0.1667, 0.8333, 0.3755], ["Ga", 0.0, 0.0, 0.3755], ["Ga", 0.1667, 0.3333, 0.3755], ["Ga", 0.3333, 0.6667, 0.3755], ["Ga", 0.3333, 0.1667, 0.3755], ["Ga", 0.5, 0.5, 0.3755], ["Ga", 0.6667, 0.8333, 0.3755], ["Ga", 0.5, 0.0, 0.3755], ["Ga", 0.6667, 0.3333, 0.3755], ["Ga", 0.8333, 0.6667, 0.3755], ["Ga", 0.8333, 0.1667, 0.3755], ["N", 0.1667, 0.6667, 0.3619], ["N", 0.3333, 1.0, 0.3619], ["N", 0.1667, 0.1667, 0.3619], ["N", 0.3333, 0.5, 0.3619], ["N", 0.5, 0.8333, 0.3619], ["N", 0.5, 0.3333, 0.3619], ["N", 0.6667, 0.6667, 0.3619], ["N", 0.8333, 1.0, 0.3619], ["N", 0.6667, 0.1667, 0.3619], ["N", 0.8333, 0.5, 0.3619], ["N", 0.0, 0.8333, 0.3619], ["N", 1.0, 0.3333, 0.3619], ["H", 0.3333, 1.0, 0.3402], ["H", 0.1667, 0.1667, 0.3402], ["H", 0.3333, 0.5, 0.3402], ["H", 0.5, 0.8333, 0.3402], ["H", 0.6667, 0.6667, 0.3402], ["H", 0.6667, 0.1667, 0.3402], ["H", 0.8333, 0.5, 0.3402], ["H", 0.0, 0.8333, 0.3402], ["H", 1.0, 0.3333, 0.3402], ["Ga", 0.9967, 0.4887, 0.9999], ["Ga", 0.1627, 0.8249, 0.9994], ["Ga", 0.9959, 0.9893, 0.0003], ["Ga", 0.1632, 0.3194, 0.0011], ["Ga", 0.3281, 0.6517, 0.0002], ["Ga", 0.3275, 0.1574, 0.0016], ["Ga", 0.5044, 0.4906, 0.001], ["Ga", 0.6648, 0.8221, 0.9987], ["Ga", 0.4915, 0.9872, 0.9987], ["Ga", 0.6614, 0.3173, 0.9994], ["Ga", 0.8346, 0.6601, 0.0027], ["Ga", 0.8257, 0.1525, 0.9973], ["N", 0.1641, 0.6571, 0.0133], ["N", 0.3286, 0.9904, 0.0133], ["N", 0.1626, 0.1568, 0.0151], ["N", 0.3337, 0.4883, 0.0134], ["N", 0.4956, 0.8218, 0.0122], ["N", 0.4983, 0.3219, 0.0143], ["N", 0.6666, 0.6591, 0.0146], ["N", 0.8276, 0.9892, 0.013], ["N", 0.6601, 0.1525, 0.0134], ["N", 0.8287, 0.4867, 0.013], ["N", 0.0006, 0.8258, 0.0149], ["N", 0.9949, 0.3214, 0.0128], ["Ga", 0.1664, 0.6658, 0.0549], ["Ga", 0.333, 0.9986, 0.0549], ["Ga", 0.1661, 0.1654, 0.0558], ["Ga", 0.3336, 0.4985, 0.0551], ["Ga", 0.5, 0.8323, 0.0543], ["Ga", 0.5003, 0.3319, 0.0553], ["Ga", 0.6667, 0.6665, 0.0555], ["Ga", 0.8325, 0.9989, 0.0544], ["Ga", 0.6661, 0.1647, 0.0546], ["Ga", 0.8326, 0.4975, 0.055], ["Ga", 0.001, 0.8333, 0.0556], ["Ga", 0.9986, 0.3312, 0.0546], ["N", 0.0, 0.5, 0.0688], ["N", 0.1667, 0.8333, 0.0688], ["N", 0.0, 0.0, 0.0688], ["N", 0.1667, 0.3333, 0.0688], ["N", 0.3333, 0.6667, 0.0688], ["N", 0.3333, 0.1667, 0.0688], ["N", 0.5, 0.5, 0.0688], ["N", 0.6667, 0.8333, 0.0688], ["N", 0.5, 0.0, 0.0688], ["N", 0.6667, 0.3333, 0.0688], ["N", 0.8333, 0.6667, 0.0688], ["N", 0.8333, 0.1667, 0.0688], ["Ga", 0.0, 0.5, 0.1104], ["Ga", 0.1667, 0.8333, 0.1104], ["Ga", 0.0, 0.0, 0.1104], ["Ga", 0.1667, 0.3333, 0.1104], ["Ga", 0.3333, 0.6667, 0.1104], ["Ga", 0.3333, 0.1667, 0.1104], ["Ga", 0.5, 0.5, 0.1104], ["Ga", 0.6667, 0.8333, 0.1104], ["Ga", 0.5, 0.0, 0.1104], ["Ga", 0.6667, 0.3333, 0.1104], ["Ga", 0.8333, 0.6667, 0.1104], ["Ga", 0.8333, 0.1667, 0.1104], ["N", 0.1667, 0.6667, 0.124], ["N", 0.3333, 1.0, 0.124], ["N", 0.1667, 0.1667, 0.124], ["N", 0.3333, 0.5, 0.124], ["N", 0.5, 0.8333, 0.124], ["N", 0.5, 0.3333, 0.124], ["N", 0.6667, 0.6667, 0.124], ["N", 0.8333, 1.0, 0.124], ["N", 0.6667, 0.1667, 0.124], ["N", 0.8333, 0.5, 0.124], ["N", 0.0, 0.8333, 0.124], ["N", 1.0, 0.3333, 0.124], ["Ga", 0.1667, 0.6667, 0.1656], ["Ga", 0.3333, 1.0, 0.1656], ["Ga", 0.1667, 0.1667, 0.1656], ["Ga", 0.3333, 0.5, 0.1656], ["Ga", 0.5, 0.8333, 0.1656], ["Ga", 0.5, 0.3333, 0.1656], ["Ga", 0.6667, 0.6667, 0.1656], ["Ga", 0.8333, 1.0, 0.1656], ["Ga", 0.6667, 0.1667, 0.1656], ["Ga", 0.8333, 0.5, 0.1656], ["Ga", 0.0, 0.8333, 0.1656], ["Ga", 1.0, 0.3333, 0.1656], ["N", 0.0, 0.5, 0.1792], ["N", 0.1667, 0.8333, 0.1792], ["N", 0.0, 0.0, 0.1792], ["N", 0.1667, 0.3333, 0.1792], ["N", 0.3333, 0.6667, 0.1792], ["N", 0.3333, 0.1667, 0.1792], ["N", 0.5, 0.5, 0.1792], ["N", 0.6667, 0.8333, 0.1792], ["N", 0.5, 0.0, 0.1792], ["N", 0.6667, 0.3333, 0.1792], ["N", 0.8333, 0.6667, 0.1792], ["N", 0.8333, 0.1667, 0.1792], ["Ga", 0.0, 0.5, 0.2208], ["Ga", 0.1667, 0.8333, 0.2208], ["Ga", 0.0, 0.0, 0.2208], ["Ga", 0.1667, 0.3333, 0.2208], ["Ga", 0.3333, 0.6667, 0.2208], ["Ga", 0.3333, 0.1667, 0.2208], ["Ga", 0.5, 0.5, 0.2208], ["Ga", 0.6667, 0.8333, 0.2208], ["Ga", 0.5, 0.0, 0.2208], ["Ga", 0.6667, 0.3333, 0.2208], ["Ga", 0.8333, 0.6667, 0.2208], ["Ga", 0.8333, 0.1667, 0.2208], ["N", 0.1667, 0.6667, 0.2344], ["N", 0.3333, 1.0, 0.2344], ["N", 0.1667, 0.1667, 0.2344], ["N", 0.3333, 0.5, 0.2344], ["N", 0.5, 0.8333, 0.2344], ["N", 0.5, 0.3333, 0.2344], ["N", 0.6667, 0.6667, 0.2344], ["N", 0.8333, 1.0, 0.2344], ["N", 0.6667, 0.1667, 0.2344], ["N", 0.8333, 0.5, 0.2344], ["N", 0.0, 0.8333, 0.2344], ["N", 1.0, 0.3333, 0.2344], ["H", 0.3333, 1.0, 0.2561], ["H", 0.1667, 0.1667, 0.2561], ["H", 0.3333, 0.5, 0.2561], ["H", 0.5, 0.8333, 0.2561], ["H", 0.6667, 0.6667, 0.2561], ["H", 0.6667, 0.1667, 0.2561], ["H", 0.8333, 0.5, 0.2561], ["H", 0.0, 0.8333, 0.2561], ["H", 1.0, 0.3333, 0.2561], ["O", 0.4085, 0.7868, 0.916], ["Ga", 0.4882, 0.8372, 0.8158], ["Ga", 0.5208, 0.8348, 0.6521], ["O", 0.6404, 0.7665, 0.9606], ["O", 0.8094, 0.271, 0.6793], ["O", 0.0077, 0.9936, 0.9626], ["O", 0.1827, 0.6144, 0.8576], ["O", 0.5501, 0.4779, 0.963], ["O", 0.0328, 0.2657, 0.8251], ["O", 0.846, 0.5067, 0.7958], ["O", 0.0085, 0.4938, 0.9598], ["O", 0.9478, 0.4654, 0.634], ["Ga", 0.1788, 0.0208, 0.6515], ["O", 0.9558, 0.8225, 0.7821], ["Ga", 0.6527, 0.6485, 0.6583], ["O", 0.7566, 0.2168, 0.7898], ["O", 0.9722, 0.9729, 0.732], ["Ga", 0.5971, 0.0923, 0.7686], ["O", 0.4677, 0.2785, 0.9089], ["Ga", 0.8201, 0.5177, 0.881], ["Ga", 0.0998, 0.1798, 0.7984], ["O", 0.5221, 0.0055, 0.6359], ["O", 0.5456, 0.5201, 0.8588], ["Ga", 0.6117, 0.6383, 0.7432], ["O", 0.1486, 0.4203, 0.907], ["Ga", 0.2051, 0.7877, 0.8473], ["O", 0.7688, 0.1238, 0.852], ["Ga", 0.2595, 0.0611, 0.8861], ["Ga", 0.319, 0.5114, 0.658], ["Ga", 0.3985, 0.5228, 0.7841], ["O", 0.9059, 0.0844, 0.6926], ["Ga", 0.8005, 0.8466, 0.7966], ["Ga", 0.3864, 0.2328, 0.7784], ["O", 0.9181, 0.2695, 0.7419], ["O", 0.8031, 0.5719, 0.9169], ["Ca", 0.662, 0.5163, 0.8179], ["Ga", 0.1461, 0.454, 0.9448], ["O", 0.1102, 0.6751, 0.9137], ["O", 0.1803, 0.2854, 0.727], ["O", 0.8317, 0.7483, 0.8257], ["O", 0.1672, 0.3747, 0.634], ["Ga", 0.4834, 0.3378, 0.6602], ["O", 0.1517, 0.4822, 0.6796], ["O", 0.9377, 0.586, 0.6816], ["O", 0.8037, 0.8256, 0.6735], ["O", 0.3521, 0.3778, 0.68], ["O", 0.7911, 0.1322, 0.9594], ["O", 0.8541, 0.672, 0.9638], ["Ga", 0.9882, 0.8281, 0.7453], ["O", 0.9358, 0.6474, 0.8559], ["Ga", 0.5315, 0.889, 0.7152], ["O", 0.1419, 0.7357, 0.8097], ["Ga", 0.809, 0.8731, 0.71], ["O", 0.2025, 0.3666, 0.7821], ["O", 0.0511, 0.7162, 0.7329], ["Ga", 0.8146, 0.1754, 0.7107], ["Ga", 0.4799, 0.7045, 0.9389], ["O", 0.5046, 0.194, 0.7579], ["O", 0.5224, 0.4287, 0.7329], ["Ga", 0.291, 0.8449, 0.9332], ["O", 0.6808, 0.8568, 0.6321], ["O", 0.6416, 0.6759, 0.7817], ["O", 0.4071, 0.8879, 0.847], ["Ga", 0.0935, 0.534, 0.89], ["O", 0.8984, 0.4006, 0.8863], ["Ga", 0.7361, 0.2353, 0.8762], ["O", 0.7724, 0.4121, 0.7352], ["Ga", 0.104, 0.3699, 0.7498], ["O", 0.6282, 0.2721, 0.9599], ["O", 0.7896, 0.634, 0.633], ["O", 0.645, 0.0732, 0.7318], ["O", 0.1503, 0.111, 0.9076], ["O", 0.3425, 0.1804, 0.637], ["O", 0.3436, 0.9678, 0.9019], ["Ga", 0.9577, 0.6908, 0.8075], ["O", 0.6832, 0.9029, 0.8197], ["O", 0.5489, 0.6117, 0.9168], ["Ga", 0.148, 0.1384, 0.9455], ["Ga", 0.8742, 0.583, 0.7163], ["Ga", 0.7672, 0.9446, 0.8593], ["Ca", 0.1756, 0.7055, 0.6789], ["Ga", 0.6955, 0.6291, 0.9418], ["O", 0.1745, 0.0471, 0.6889], ["O", 0.4901, 0.496, 0.6346], ["O", 0.6642, 0.353, 0.8633], ["O", 0.6141, 0.9742, 0.6807], ["O", 0.4033, 0.5638, 0.7444], ["O", 0.631, 0.097, 0.9027], ["Ga", 0.8398, 0.1409, 0.8144], ["Ga", 0.0845, 0.1193, 0.7068], ["O", 0.653, 0.4936, 0.6771], ["O", 0.874, 0.1644, 0.636], ["O", 0.7938, 0.7972, 0.8823], ["O", 0.4598, 0.4008, 0.7951], ["O", 0.154, 0.3059, 0.9613], ["Ga", 0.5842, 0.3055, 0.7228], ["Ga", 0.4889, 0.3446, 0.8735], ["O", 0.0156, 0.0114, 0.6349], ["O", 0.6438, 0.8162, 0.7287], ["O", 0.3701, 0.6496, 0.8043], ["O", 0.5011, 0.672, 0.6736], ["Ga", 0.637, 0.1173, 0.9433], ["Ca", 0.2488, 0.7468, 0.7602], ["Ga", 0.8055, 0.4955, 0.6537], ["O", 0.2114, 0.1104, 0.7873], ["O", 0.3453, 0.6904, 0.6366], ["Ga", 0.9454, 0.8318, 0.8594], ["O", 0.9555, 0.0124, 0.8535], ["O", 0.4706, 0.9252, 0.7835], ["O", 0.7958, 0.6949, 0.7279], ["Ca", 0.133, 0.5079, 0.8148], ["O", 0.1536, 0.8036, 0.9601], ["O", 0.5263, 0.2171, 0.6879], ["Ga", 0.6058, 0.6751, 0.8807], ["Ga", 0.6255, 0.1536, 0.6627], ["Ga", 0.364, 0.4211, 0.7171], ["O", 0.3212, 0.1765, 0.9623], ["Ga", 0.4899, 0.3054, 0.9458], ["Ga", 0.4799, 0.918, 0.8856], ["O", 0.6513, 0.3173, 0.6373], ["O", 0.0701, 0.5042, 0.7663], ["O", 0.1746, 0.8601, 0.6391], ["O", 0.3145, 0.6113, 0.9604], ["O", 0.1421, 0.9042, 0.8619], ["Ca", 0.1139, 0.2265, 0.8719], ["Ga", 0.8526, 0.9941, 0.6523], ["Ga", 0.0026, 0.3553, 0.6549], ["Ga", 0.8681, 0.3954, 0.7679], ["O", 0.3196, 0.2089, 0.8599], ["Ga", 0.9794, 0.6394, 0.942], ["O", 0.9089, 0.0482, 0.791], ["O", 0.5881, 0.8347, 0.8741], ["O", 0.4687, 0.9706, 0.9588], ["O", 0.3464, 0.8017, 0.7169]]}, "structure_after_r2scan": {"lattice_angstrom": [[9.567, 5.524, 0.0], [-9.567, 5.524, 0.0], [0.0, 0.0, 47.054]], "sites_fractional": [["Ga", 0.9985, 0.5048, 0.5952], ["Ga", 0.1709, 0.8431, 0.6002], ["Ga", 0.0076, 0.0085, 0.5947], ["Ga", 0.1714, 0.3441, 0.5966], ["Ga", 0.3364, 0.6752, 0.5968], ["Ga", 0.3415, 0.1788, 0.5971], ["Ga", 0.5044, 0.5079, 0.5961], ["Ga", 0.6706, 0.8428, 0.5927], ["Ga", 0.5049, 0.0095, 0.5963], ["Ga", 0.6694, 0.3389, 0.5965], ["Ga", 0.8328, 0.6733, 0.5956], ["Ga", 0.8425, 0.1744, 0.5963], ["N", 0.1681, 0.6751, 0.5844], ["N", 0.3364, 0.0079, 0.5838], ["N", 0.1743, 0.1776, 0.5829], ["N", 0.3385, 0.5096, 0.5827], ["N", 0.5013, 0.8414, 0.5821], ["N", 0.5054, 0.3411, 0.5826], ["N", 0.6679, 0.6742, 0.5816], ["N", 0.841, 0.0086, 0.5816], ["N", 0.6743, 0.1747, 0.5832], ["N", 0.8325, 0.5057, 0.5821], ["N", 0.0042, 0.8385, 0.5834], ["N", 0.0043, 0.3409, 0.582], ["Ga", 0.167, 0.6686, 0.5421], ["Ga", 0.3331, 0.0006, 0.542], ["Ga", 0.1684, 0.1689, 0.5414], ["Ga", 0.334, 0.5013, 0.5414], ["Ga", 0.4993, 0.8341, 0.5409], ["Ga", 0.5006, 0.3341, 0.5412], ["Ga", 0.6666, 0.6668, 0.5406], ["Ga", 0.8349, 0.0017, 0.5405], ["Ga", 0.6679, 0.1678, 0.5415], ["Ga", 0.8327, 0.5003, 0.541], ["Ga", 0.0011, 0.8336, 0.5416], ["Ga", 0.0007, 0.3341, 0.541], ["N", 0.0, 0.5, 0.5275], ["N", 0.1667, 0.8333, 0.5275], ["N", 0.0, 0.0, 0.5275], ["N", 0.1667, 0.3333, 0.5275], ["N", 0.3333, 0.6667, 0.5275], ["N", 0.3333, 0.1667, 0.5275], ["N", 0.5, 0.5, 0.5275], ["N", 0.6667, 0.8333, 0.5275], ["N", 0.5, 0.0, 0.5275], ["N", 0.6667, 0.3333, 0.5275], ["N", 0.8333, 0.6667, 0.5275], ["N", 0.8333, 0.1667, 0.5275], ["Ga", 0.0, 0.5, 0.4859], ["Ga", 0.1667, 0.8333, 0.4859], ["Ga", 0.0, 0.0, 0.4859], ["Ga", 0.1667, 0.3333, 0.4859], ["Ga", 0.3333, 0.6667, 0.4859], ["Ga", 0.3333, 0.1667, 0.4859], ["Ga", 0.5, 0.5, 0.4859], ["Ga", 0.6667, 0.8333, 0.4859], ["Ga", 0.5, 0.0, 0.4859], ["Ga", 0.6667, 0.3333, 0.4859], ["Ga", 0.8333, 0.6667, 0.4859], ["Ga", 0.8333, 0.1667, 0.4859], ["N", 0.1667, 0.6667, 0.4723], ["N", 0.3333, 1.0, 0.4723], ["N", 0.1667, 0.1667, 0.4723], ["N", 0.3333, 0.5, 0.4723], ["N", 0.5, 0.8333, 0.4723], ["N", 0.5, 0.3333, 0.4723], ["N", 0.6667, 0.6667, 0.4723], ["N", 0.8333, 1.0, 0.4723], ["N", 0.6667, 0.1667, 0.4723], ["N", 0.8333, 0.5, 0.4723], ["N", 0.0, 0.8333, 0.4723], ["N", 1.0, 0.3333, 0.4723], ["Ga", 0.1667, 0.6667, 0.4307], ["Ga", 0.3333, 1.0, 0.4307], ["Ga", 0.1667, 0.1667, 0.4307], ["Ga", 0.3333, 0.5, 0.4307], ["Ga", 0.5, 0.8333, 0.4307], ["Ga", 0.5, 0.3333, 0.4307], ["Ga", 0.6667, 0.6667, 0.4307], ["Ga", 0.8333, 1.0, 0.4307], ["Ga", 0.6667, 0.1667, 0.4307], ["Ga", 0.8333, 0.5, 0.4307], ["Ga", 0.0, 0.8333, 0.4307], ["Ga", 1.0, 0.3333, 0.4307], ["N", 0.0, 0.5, 0.4171], ["N", 0.1667, 0.8333, 0.4171], ["N", 0.0, 0.0, 0.4171], ["N", 0.1667, 0.3333, 0.4171], ["N", 0.3333, 0.6667, 0.4171], ["N", 0.3333, 0.1667, 0.4171], ["N", 0.5, 0.5, 0.4171], ["N", 0.6667, 0.8333, 0.4171], ["N", 0.5, 0.0, 0.4171], ["N", 0.6667, 0.3333, 0.4171], ["N", 0.8333, 0.6667, 0.4171], ["N", 0.8333, 0.1667, 0.4171], ["Ga", 0.0, 0.5, 0.3755], ["Ga", 0.1667, 0.8333, 0.3755], ["Ga", 0.0, 0.0, 0.3755], ["Ga", 0.1667, 0.3333, 0.3755], ["Ga", 0.3333, 0.6667, 0.3755], ["Ga", 0.3333, 0.1667, 0.3755], ["Ga", 0.5, 0.5, 0.3755], ["Ga", 0.6667, 0.8333, 0.3755], ["Ga", 0.5, 0.0, 0.3755], ["Ga", 0.6667, 0.3333, 0.3755], ["Ga", 0.8333, 0.6667, 0.3755], ["Ga", 0.8333, 0.1667, 0.3755], ["N", 0.1667, 0.6667, 0.3619], ["N", 0.3333, 1.0, 0.3619], ["N", 0.1667, 0.1667, 0.3619], ["N", 0.3333, 0.5, 0.3619], ["N", 0.5, 0.8333, 0.3619], ["N", 0.5, 0.3333, 0.3619], ["N", 0.6667, 0.6667, 0.3619], ["N", 0.8333, 1.0, 0.3619], ["N", 0.6667, 0.1667, 0.3619], ["N", 0.8333, 0.5, 0.3619], ["N", 0.0, 0.8333, 0.3619], ["N", 1.0, 0.3333, 0.3619], ["H", 0.3333, 1.0, 0.3402], ["H", 0.1667, 0.1667, 0.3402], ["H", 0.3333, 0.5, 0.3402], ["H", 0.5, 0.8333, 0.3402], ["H", 0.6667, 0.6667, 0.3402], ["H", 0.6667, 0.1667, 0.3402], ["H", 0.8333, 0.5, 0.3402], ["H", 0.0, 0.8333, 0.3402], ["H", 1.0, 0.3333, 0.3402], ["Ga", 0.9971, 0.4931, 0.9997], ["Ga", 0.164, 0.8291, 0.9998], ["Ga", 0.9964, 0.9928, 0.9999], ["Ga", 0.1631, 0.3239, 0.0008], ["Ga", 0.329, 0.6563, 0.0003], ["Ga", 0.3282, 0.1617, 0.0014], ["Ga", 0.5044, 0.4946, 0.0009], ["Ga", 0.6648, 0.8261, 0.9993], ["Ga", 0.4925, 0.9915, 0.9988], ["Ga", 0.6619, 0.3214, 0.9996], ["Ga", 0.8347, 0.6641, 0.0032], ["Ga", 0.8266, 0.1567, 0.9973], ["N", 0.1647, 0.6607, 0.0134], ["N", 0.3298, 0.995, 0.0133], ["N", 0.163, 0.1609, 0.0148], ["N", 0.3338, 0.492, 0.0132], ["N", 0.4958, 0.8258, 0.0124], ["N", 0.4989, 0.326, 0.0141], ["N", 0.6664, 0.6624, 0.0147], ["N", 0.8287, 0.9931, 0.013], ["N", 0.6609, 0.1564, 0.0134], ["N", 0.8294, 0.4905, 0.013], ["N", 0.0016, 0.8302, 0.0149], ["N", 0.9953, 0.3257, 0.0126], ["Ga", 0.1664, 0.6662, 0.0549], ["Ga", 0.3331, 0.9993, 0.055], ["Ga", 0.166, 0.1659, 0.0556], ["Ga", 0.3335, 0.4988, 0.0551], ["Ga", 0.4999, 0.8329, 0.0545], ["Ga", 0.5003, 0.3324, 0.0553], ["Ga", 0.6665, 0.6668, 0.0557], ["Ga", 0.8328, 0.9995, 0.0544], ["Ga", 0.6661, 0.1651, 0.0546], ["Ga", 0.8327, 0.498, 0.055], ["Ga", 0.0012, 0.8342, 0.0557], ["Ga", 0.9987, 0.3318, 0.0545], ["N", 0.0, 0.5, 0.0688], ["N", 0.1667, 0.8333, 0.0688], ["N", 0.0, 0.0, 0.0688], ["N", 0.1667, 0.3333, 0.0688], ["N", 0.3333, 0.6667, 0.0688], ["N", 0.3333, 0.1667, 0.0688], ["N", 0.5, 0.5, 0.0688], ["N", 0.6667, 0.8333, 0.0688], ["N", 0.5, 0.0, 0.0688], ["N", 0.6667, 0.3333, 0.0688], ["N", 0.8333, 0.6667, 0.0688], ["N", 0.8333, 0.1667, 0.0688], ["Ga", 0.0, 0.5, 0.1104], ["Ga", 0.1667, 0.8333, 0.1104], ["Ga", 0.0, 0.0, 0.1104], ["Ga", 0.1667, 0.3333, 0.1104], ["Ga", 0.3333, 0.6667, 0.1104], ["Ga", 0.3333, 0.1667, 0.1104], ["Ga", 0.5, 0.5, 0.1104], ["Ga", 0.6667, 0.8333, 0.1104], ["Ga", 0.5, 0.0, 0.1104], ["Ga", 0.6667, 0.3333, 0.1104], ["Ga", 0.8333, 0.6667, 0.1104], ["Ga", 0.8333, 0.1667, 0.1104], ["N", 0.1667, 0.6667, 0.124], ["N", 0.3333, 1.0, 0.124], ["N", 0.1667, 0.1667, 0.124], ["N", 0.3333, 0.5, 0.124], ["N", 0.5, 0.8333, 0.124], ["N", 0.5, 0.3333, 0.124], ["N", 0.6667, 0.6667, 0.124], ["N", 0.8333, 1.0, 0.124], ["N", 0.6667, 0.1667, 0.124], ["N", 0.8333, 0.5, 0.124], ["N", 0.0, 0.8333, 0.124], ["N", 1.0, 0.3333, 0.124], ["Ga", 0.1667, 0.6667, 0.1656], ["Ga", 0.3333, 1.0, 0.1656], ["Ga", 0.1667, 0.1667, 0.1656], ["Ga", 0.3333, 0.5, 0.1656], ["Ga", 0.5, 0.8333, 0.1656], ["Ga", 0.5, 0.3333, 0.1656], ["Ga", 0.6667, 0.6667, 0.1656], ["Ga", 0.8333, 1.0, 0.1656], ["Ga", 0.6667, 0.1667, 0.1656], ["Ga", 0.8333, 0.5, 0.1656], ["Ga", 0.0, 0.8333, 0.1656], ["Ga", 1.0, 0.3333, 0.1656], ["N", 0.0, 0.5, 0.1792], ["N", 0.1667, 0.8333, 0.1792], ["N", 0.0, 0.0, 0.1792], ["N", 0.1667, 0.3333, 0.1792], ["N", 0.3333, 0.6667, 0.1792], ["N", 0.3333, 0.1667, 0.1792], ["N", 0.5, 0.5, 0.1792], ["N", 0.6667, 0.8333, 0.1792], ["N", 0.5, 0.0, 0.1792], ["N", 0.6667, 0.3333, 0.1792], ["N", 0.8333, 0.6667, 0.1792], ["N", 0.8333, 0.1667, 0.1792], ["Ga", 0.0, 0.5, 0.2208], ["Ga", 0.1667, 0.8333, 0.2208], ["Ga", 0.0, 0.0, 0.2208], ["Ga", 0.1667, 0.3333, 0.2208], ["Ga", 0.3333, 0.6667, 0.2208], ["Ga", 0.3333, 0.1667, 0.2208], ["Ga", 0.5, 0.5, 0.2208], ["Ga", 0.6667, 0.8333, 0.2208], ["Ga", 0.5, 0.0, 0.2208], ["Ga", 0.6667, 0.3333, 0.2208], ["Ga", 0.8333, 0.6667, 0.2208], ["Ga", 0.8333, 0.1667, 0.2208], ["N", 0.1667, 0.6667, 0.2344], ["N", 0.3333, 1.0, 0.2344], ["N", 0.1667, 0.1667, 0.2344], ["N", 0.3333, 0.5, 0.2344], ["N", 0.5, 0.8333, 0.2344], ["N", 0.5, 0.3333, 0.2344], ["N", 0.6667, 0.6667, 0.2344], ["N", 0.8333, 1.0, 0.2344], ["N", 0.6667, 0.1667, 0.2344], ["N", 0.8333, 0.5, 0.2344], ["N", 0.0, 0.8333, 0.2344], ["N", 1.0, 0.3333, 0.2344], ["H", 0.3333, 1.0, 0.2561], ["H", 0.1667, 0.1667, 0.2561], ["H", 0.3333, 0.5, 0.2561], ["H", 0.5, 0.8333, 0.2561], ["H", 0.6667, 0.6667, 0.2561], ["H", 0.6667, 0.1667, 0.2561], ["H", 0.8333, 0.5, 0.2561], ["H", 0.0, 0.8333, 0.2561], ["H", 1.0, 0.3333, 0.2561], ["O", 0.4107, 0.7986, 0.9155], ["Ga", 0.5068, 0.8576, 0.8165], ["Ga", 0.5273, 0.8476, 0.6522], ["O", 0.6414, 0.7766, 0.9609], ["O", 0.8167, 0.2921, 0.6774], ["O", 0.0083, 0.0018, 0.962], ["O", 0.1896, 0.6385, 0.8574], ["O", 0.5497, 0.4867, 0.9626], ["O", 0.0593, 0.299, 0.8257], ["O", 0.8574, 0.5391, 0.7946], ["O", 0.0115, 0.5052, 0.9595], ["O", 0.9551, 0.479, 0.6334], ["Ga", 0.1838, 0.0356, 0.6516], ["O", 0.9749, 0.8544, 0.7803], ["Ga", 0.6612, 0.6635, 0.659], ["O", 0.7816, 0.2464, 0.7911], ["O", 0.977, 0.9969, 0.7314], ["Ga", 0.6205, 0.1144, 0.7722], ["O", 0.4678, 0.2883, 0.9085], ["Ga", 0.8263, 0.5382, 0.8816], ["Ga", 0.1228, 0.2144, 0.7981], ["O", 0.5274, 0.0157, 0.6353], ["O", 0.563, 0.5445, 0.8596], ["Ga", 0.6316, 0.7079, 0.7458], ["O", 0.1584, 0.4423, 0.9065], ["Ga", 0.2187, 0.8142, 0.8471], ["O", 0.7923, 0.1547, 0.8538], ["Ga", 0.2732, 0.0862, 0.8866], ["Ga", 0.3245, 0.5278, 0.659], ["Ga", 0.4088, 0.5434, 0.7842], ["O", 0.912, 0.1111, 0.6926], ["Ga", 0.8273, 0.8874, 0.7978], ["Ga", 0.4061, 0.271, 0.7735], ["O", 0.9225, 0.3007, 0.7413], ["O", 0.8052, 0.5885, 0.9173], ["Ca", 0.6778, 0.5491, 0.8182], ["Ga", 0.1493, 0.4658, 0.9446], ["O", 0.1139, 0.6936, 0.9138], ["O", 0.1801, 0.3172, 0.7247], ["O", 0.856, 0.7822, 0.8253], ["O", 0.1732, 0.3855, 0.6346], ["Ga", 0.4914, 0.351, 0.6609], ["O", 0.1581, 0.5029, 0.6792], ["O", 0.9381, 0.5954, 0.6819], ["O", 0.8105, 0.8471, 0.6738], ["O", 0.365, 0.3985, 0.6801], ["O", 0.7949, 0.1431, 0.9593], ["O", 0.855, 0.6814, 0.9646], ["Ga", 0.9812, 0.8426, 0.7429], ["O", 0.9404, 0.6692, 0.857], ["Ga", 0.5349, 0.9292, 0.7157], ["O", 0.1548, 0.7633, 0.8093], ["Ga", 0.8164, 0.9157, 0.7085], ["O", 0.2152, 0.3997, 0.78], ["O", 0.0393, 0.7283, 0.7303], ["Ga", 0.8249, 0.2079, 0.7099], ["Ga", 0.4817, 0.7173, 0.939], ["O", 0.5245, 0.2046, 0.7641], ["O", 0.4516, 0.3375, 0.7353], ["Ga", 0.2916, 0.8557, 0.9328], ["O", 0.6851, 0.8679, 0.6318], ["O", 0.667, 0.7248, 0.7833], ["O", 0.4196, 0.909, 0.8467], ["Ga", 0.1014, 0.5559, 0.8898], ["O", 0.9066, 0.4233, 0.8877], ["Ga", 0.7463, 0.257, 0.8777], ["O", 0.7609, 0.4285, 0.7355], ["Ga", 0.1087, 0.3988, 0.7488], ["O", 0.6283, 0.2799, 0.9599], ["O", 0.798, 0.648, 0.6339], ["O", 0.6487, 0.1193, 0.7307], ["O", 0.1565, 0.1274, 0.9076], ["O", 0.3474, 0.193, 0.637], ["O", 0.3493, 0.9831, 0.902], ["Ga", 0.9726, 0.7229, 0.806], ["O", 0.7031, 0.9343, 0.8211], ["O", 0.5534, 0.6279, 0.9167], ["Ga", 0.1492, 0.1486, 0.9455], ["Ga", 0.8435, 0.5905, 0.713], ["Ga", 0.7809, 0.9704, 0.8605], ["Ca", 0.1701, 0.7208, 0.6811], ["Ga", 0.6967, 0.6411, 0.9425], ["O", 0.1773, 0.0682, 0.6888], ["O", 0.5051, 0.5073, 0.6353], ["O", 0.6723, 0.371, 0.8643], ["O", 0.618, 0.9929, 0.6807], ["O", 0.4414, 0.5799, 0.7435], ["O", 0.6372, 0.1137, 0.9031], ["Ga", 0.8648, 0.175, 0.8165], ["Ga", 0.0922, 0.1449, 0.7069], ["O", 0.6652, 0.5138, 0.68], ["O", 0.8777, 0.1753, 0.6355], ["O", 0.8051, 0.8224, 0.8825], ["O", 0.4796, 0.4328, 0.7946], ["O", 0.1535, 0.3151, 0.9608], ["Ga", 0.5781, 0.2761, 0.7252], ["Ga", 0.4992, 0.3662, 0.8736], ["O", 0.0211, 0.0233, 0.6343], ["O", 0.6607, 0.8743, 0.7299], ["O", 0.3866, 0.6697, 0.8054], ["O", 0.5111, 0.6891, 0.6741], ["Ga", 0.6394, 0.1267, 0.9437], ["Ca", 0.2413, 0.779, 0.7599], ["Ga", 0.8135, 0.5062, 0.6533], ["O", 0.2329, 0.1501, 0.7858], ["O", 0.3545, 0.6996, 0.6363], ["Ga", 0.9589, 0.8562, 0.8602], ["O", 0.9688, 0.0378, 0.8541], ["O", 0.4956, 0.9391, 0.7828], ["O", 0.7876, 0.7186, 0.7274], ["Ca", 0.1484, 0.5367, 0.8143], ["O", 0.1564, 0.8145, 0.9605], ["O", 0.5312, 0.2247, 0.6869], ["Ga", 0.6174, 0.6995, 0.8815], ["Ga", 0.6299, 0.1663, 0.6615], ["Ga", 0.3736, 0.4268, 0.7177], ["O", 0.3226, 0.186, 0.9622], ["Ga", 0.4913, 0.3144, 0.9456], ["Ga", 0.4865, 0.9354, 0.886], ["O", 0.6555, 0.3321, 0.6373], ["O", 0.0792, 0.5346, 0.7657], ["O", 0.1786, 0.8731, 0.6395], ["O", 0.3167, 0.6215, 0.9603], ["O", 0.1553, 0.9291, 0.8617], ["Ca", 0.1258, 0.2504, 0.8725], ["Ga", 0.8584, 0.0072, 0.6504], ["Ga", 0.0112, 0.3718, 0.6546], ["Ga", 0.8749, 0.427, 0.7668], ["O", 0.3291, 0.2327, 0.8601], ["Ga", 0.9819, 0.6529, 0.9425], ["O", 0.9306, 0.0842, 0.7918], ["O", 0.5985, 0.8576, 0.8744], ["O", 0.4717, 0.9782, 0.9589], ["O", 0.3509, 0.8295, 0.718]]}, "definitions": "The barrier for holes is the channel's valence edge less the insulator's, and that for electrons is the insulator's conduction edge less the channel's. By our own rule, the glass's valence edge passes over one filled level for every 20 anions, which in oxides usually puts it 0.2 to 0.7 eV under the highest, and with nitrogen can put it further. Its conduction edge passes over up to as many empty levels that are spread over fewer than ten atoms.", "run_times": ["r²SCAN and HSE06 on the channel's crystal (4 atoms): 11 s on 16 vCPUs (Intel Xeon).", "melt, quench and vibrations of the glass with PET-MAD, 6 runs (120 atoms): 2,187 to 2,687 s each on 4 vCPUs (AMD EPYC).", "r²SCAN relaxation of the glass in the DFT code, 6 runs (120 atoms): 238 to 759 s each on 16 vCPUs (AMD EPYC, Intel Xeon).", "levels of the glass in the DFT code, once with HSE06 and twice with dielectric-dependent PBE0, 6 runs (120 atoms): 521 to 837 s each on 16 vCPUs (AMD EPYC, Intel Xeon).", "melt and quench of the insulator on the channel with PET-MAD, 10 runs (302 atoms): 956 to 1,864 s each on 16 vCPUs (AMD EPYC, Intel Xeon).", "r²SCAN relaxation of the stack in the DFT code, 10 runs (392 atoms): 348 to 717 s each on 16 vCPUs (AMD EPYC, Intel Xeon)."]}